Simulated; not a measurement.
{"formula": "La5ZnSi2", "space_group": "I4/mcm", "property": "plasma frequency and Fermi velocity", "method": {"name": "r²SCAN", "program": "The DFT code and BoltzTraP2 26.3.1", "known_error": "In our tests on 28 metals, its plasma frequencies missed the measured ones by 13% in the median and were mostly too high, most of all in the magnets Fe and FeSn, at 1.7 and 2.6 times the measured."}, "notes": ["BoltzTraP2 interpolated the bands from 301 irreducible k-points. The sums over the Fermi surface are at 300 K, without spin–orbit coupling. The plasma frequency is Drude's, unscreened. All electrons are taken to have one mean free path λ, which isn't calculated. Correlations that make electrons heavier are left out.", "These are the figures of the magnetic order that is given, and can change much with that order."], "caution": "The crystal's structure or ground state is in some doubt; see the notes after the results.", "structure": {"cell": {"a": 7.987, "c": 14.512}, "sites": [["La", "4c", 0, 0, 0], ["La", "16l", 0.1802, 0.6802, 0.1446], ["Zn", "4a", 0, 0, 0.25], ["Si", "8h", 0.3889, 0.8889, 0]], "relaxed_in": "r²SCAN", "starting_structure": "a calculated one from the Alexandria database"}, "values": {"plasma_frequency_eV": 1.74, "rms_fermi_velocity_1e5_m_per_s": 2.19, "resistivity_times_mean_free_path_1e-16_ohm_m2": 38.8, "lowest_plasma_frequency_eV": 1.72, "highest_plasma_frequency_eV": 1.78, "resistivity_times_mean_free_path_along_best_axis_1e-16_ohm_m2": 38.5, "resistivity_times_mean_free_path_along_worst_axis_1e-16_ohm_m2": 39.4, "spin_polarisation_of_current_percent": -14}, "ground_state": {"method": "r²SCAN", "program": "dft", "energy_above_hull_meV_per_atom": 25, "magnetic_order": "ferromagnetic", "kind_of_order_is_decided_in_this_method": false}, "notes_on_the_results": {"notes": ["The plasma frequency is 1.72 eV in the ab plane and 1.78 along c, with a root mean square of 1.74.", "The resistivity times λ is 38.5 × 10⁻¹⁶ Ω m² in the ab plane and 39.4 along c, with a harmonic mean of 38.8.", "The mean plasma frequency is 1.14 eV for the majority spin and 1.31 eV for the minority spin, which add in squares. In these sums the two spins have 0.28 and 0.42 states per eV and atom, with root-mean-square velocities of 2.28 and 2.13 × 10⁵ m/s. With one relaxation time, the current's spin polarisation is 14%, in favour of the minority spin.", "The remaining notes are on the crystal's structure and ground state.", "The magnetic order is undecided, since the lowest states are too close to rank with confidence. DFT often gives a metal weak moments that the real one lacks, so this one's may not be real."]}, "run_times": {"this_property": ["r²SCAN single point with band energies, 7 runs (16 atoms, 200 k-points, spin-polarised): from 48 s (bands at 27 k-points) to 2.6 min (bands at 320 k-points) on 16 vCPUs (AMD EPYC), summing to 12 min.", "BoltzTraP2, band interpolation and Boltzmann transport, 4 runs (16 atoms, 27 bands): from 4 s (27 irreducible k-points) to 8 s (301 irreducible k-points) on 4 vCPUs, summing to 22 s.", "Together these used 3.2 vCPU-hours."]}}